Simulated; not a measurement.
{"formula": "Sr2SnO4", "space_group": "I4/mmm", "property": "vacancy", "of": {"defect": "Sr vacancy", "charge": 0}, "method": {"name": "r²SCAN supercell, relaxed in a fixed cell", "program": "dft", "known_error": "In 25 pure metals the vacancy's energy was 0.3 eV from the measured one on average and up to 1.1 eV off, and five vacancies other than O's in compounds with a gap were 0.2 to 1.1 eV too low; no alloy or metallic compound was checked, and of magnetic compounds only two oxides, whose O vacancies were 0.3 and 0.9 eV too high."}, "notes": ["It is in a supercell of 63 atoms that repeats every 10.7 Å.", "In the compound the chemical potential of Sr is at most its element's, and wherever it is lower, the vacancy costs less by as much.", "Only the neutral defect was calculated, though in a crystal with a gap a charged one may cost less.", "The values leave out spin–orbit coupling.", "The remaining notes are on the crystal's structure and ground state.", "The gap in r²SCAN is typically 20 to 30% too narrow, by our tests."], "caution": "Some of these results are doubtful; see the notes after them.", "structure": {"cell": {"a": 4.057, "c": 12.622}, "sites": [["Sr", "4e", 0, 0, 0.3537], ["Sn", "2a", 0, 0, 0], ["O", "4c", 0, 0.5, 0], ["O", "4e", 0, 0, 0.1633]], "relaxed_in": "r²SCAN", "starting_structure": "a calculated one from the Materials Project"}, "values": {"formation_energy_with_its_atom_put_in_its_element_eV": 8.72, "element_as": "fcc Sr (space group Fm-3m, ferromagnetic in r²SCAN, unlike the real metal; the moments lower that metal by about 8 meV per Sr atom)", "change_of_net_moment_muB": 0.0}, "ground_state": {"method": "r²SCAN", "program": "dft", "energy_above_hull_meV_per_atom": 6, "magnetic_order": "none"}, "notes_on_the_results": {"notes": ["With no atom moved, it would take 10.45 eV in a run without spin, and perhaps far less with spin.", "Relaxing moves the nearest atoms: 9 O by between 0.54 Å inwards and 0.26 Å outwards. That counts only the distance from the site, and the whole move is up to 2.32 Å. The distances that shorten by 0.4 Å or more, to under 3.6 Å, are 1 O–Sr from 2.88 to 2.37 Å, 1 O–O from 3.61 to 1.50 Å, 2 O–Sr from 4.72 to 3.02 Å, 1 O–Sn from 5.13 to 2.94 Å, 2 O–O from 4.71 to 3.12 Å and 2 O–O from 4.06 to 3.59 Å.", "The crystal's gap in r²SCAN is 3.58 eV, and the vacancy leaves 2.0 electrons in it, about 0.5 eV above the valence band. Further filled levels lie up to about 0.3 eV above the valence band.", "A learned potential (PET-OMat) gave DFT its first guess, and found no other low minimum by pushing the atoms around this vacancy. Three further starting structures for DFT had a new bond between two of the vacancy's anions. One of those gave the lowest form. Also relaxed: the same site from its first guess, 0.05 eV higher (its largest move is O's 0.33 Å); the same site from a starting structure with bonded anions, 0.67 eV higher (its largest move is O's 1.14 Å and its shortest new contact is O–O at 1.55 Å); the same site from a starting structure with bonded anions, 1.48 eV higher (its largest move is O's 0.86 Å and its shortest new contact is O–O at 1.57 Å).", "The remaining notes are on the crystal's structure and ground state.", "The crystal lies 6 meV per atom above another structure of this formula, one from the Materials Project in space group P4_2/ncm."]}, "run_times": {"this_property": ["The learned potential PET-OMat, relaxations of a supercell with a vacancy (62 atoms, 1 defect position): 51 s on 16 vCPUs (AMD EPYC).", "r²SCAN relaxation in a fixed cell, 8 runs (2×2×2 k-mesh): from 19 s (62 atoms, 5 steps) to 49 s (62 atoms, 12 steps) on 16 vCPUs (AMD EPYC), summing to 4.6 min.", "r²SCAN single point, 12 runs (62 atoms): from 19 s (2×2×2 k-mesh, spin-polarised) to 40 s (3×3×3 k-mesh) on 16 vCPUs (AMD EPYC), summing to 5.5 min.", "r²SCAN single point, 3 runs: from 6 s (7 atoms, 72 k-points) to 31 s (62 atoms, 2×2×2 k-mesh) on 4 vCPUs (AMD EPYC), summing to 43 s.", "Together these used 3.0 vCPU-hours.", "Its runs, timed or not, include those on the perfect crystal, but not any shared ones behind its element's energy."]}}